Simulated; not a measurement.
{"material": "amorphous Ge₄₉Se₄₀Te₁₁", "nominal_atomic_percent": {"Ge": 49.0, "Se": 40.0, "Te": 11.0}, "how_its_cells_were_made": "A learned potential (a NEP) cooled 6 melts of about 100 atoms (starting temperature 1200 K) at 0.7 K/ps, under 0.3 GPa, and another, PET-MAD, annealed them. VASP, in r²SCAN+rVV10 without spin, then relaxed each glass's atoms and volume at 0 K. The melts were cooled under a load, which was chosen to bring six trial glasses near their measured densities. So fast a quench leaves more disorder than a real glass has, and the composition may really crystallise or unmix.", "cell": "Number 5 of 6. One cell's values scatter about the glass's.", "atoms_in_the_cell": {"Ge": 49, "Se": 40, "Te": 11}, "structure": {"method": "A learned potential's quench, last relaxed in r²SCAN+rVV10 by our DFT code.", "cubic_cell_side_angstrom": 13.987, "positions_angstrom": {"Ge": [[9.94, 9.05, 11.67], [10.49, 5.89, 1.59], [8.67, 13.82, 6.53], [3.54, 1.83, 7.51], [1.46, 11.9, 1.56], [2.03, 8.12, 8.13], [4.11, 12.54, 7.78], [1.35, 3.38, 5.81], [0.44, 0.98, 10.85], [8.78, 10.32, 4.28], [7.32, 6.37, 8.95], [13.21, 8.88, 4.17], [7.87, 7.97, 3.78], [7.76, 1.33, 0.88], [4.43, 13.92, 0.97], [11.92, 12.35, 8.24], [13.25, 6.67, 13.61], [13.6, 9.37, 0.04], [7.27, 4.53, 4.66], [6.24, 2.22, 11.04], [11.99, 1.2, 5.08], [9.14, 0.47, 9.13], [4.53, 4.14, 1.25], [2.8, 2.29, 0.16], [12.07, 12.22, 2.31], [5.79, 8.57, 0.12], [7.07, 4.72, 2.15], [12.78, 8.94, 8.91], [4.96, 6.88, 6.06], [12.36, 1.91, 7.71], [1.78, 11.43, 10.49], [0.7, 5.86, 3.13], [3.48, 9.73, 13.59], [4.07, 8.44, 9.73], [11.05, 3.78, 5.03], [5.1, 5.62, 12.19], [4.04, 2.71, 9.95], [12.57, 4.3, 10.86], [0.72, 3.69, 13.48], [5.12, 12.26, 4.24], [10.55, 8.96, 7.84], [7.05, 13.98, 4.35], [9.63, 11.16, 8.45], [8.45, 13.21, 11.2], [8.58, 4.24, 7.67], [0.05, 2.15, 2.72], [6.33, 12.19, 1.23], [9.71, 10.82, 13.63], [10.22, 10.56, 2.12]], "Se": [[0.59, 5.49, 11.81], [12.22, 9.94, 11.01], [5.5, 7.36, 3.8], [2.58, 7.05, 6.03], [2.15, 13.84, 8.09], [3.28, 13.28, 3.11], [6.48, 7.51, 11.87], [2.82, 1.45, 11.72], [5.61, 0.36, 7.47], [7.79, 11.58, 7.01], [11.12, 4.09, 7.61], [13.97, 6.9, 8.68], [9.93, 13.19, 13.06], [0.48, 1.05, 5.04], [1.05, 0.75, 0.92], [4.21, 11.07, 9.73], [12.92, 2.33, 12.5], [6.34, 8.19, 7.51], [6.36, 3.7, 12.98], [3.65, 6.17, 13.97], [11.92, 8.73, 1.98], [9.67, 7.11, 9.12], [8.31, 13.18, 2.28], [8.33, 10.86, 10.46], [3.97, 5.13, 10.15], [11.52, 0.45, 9.64], [11.7, 0.6, 2.57], [6.2, 13.93, 11.78], [4.1, 10.98, 6.0], [3.02, 12.09, 13.38], [8.24, 2.61, 5.8], [10.83, 9.19, 5.45], [5.48, 4.58, 6.32], [7.14, 10.76, 13.44], [13.11, 11.94, 0.15], [13.41, 4.92, 5.12], [5.79, 10.46, 2.78], [13.28, 4.7, 1.28], [11.06, 13.02, 5.93], [8.17, 7.0, 1.54]], "Te": [[13.84, 11.5, 4.09], [10.75, 6.09, 12.86], [1.9, 9.08, 1.66], [1.96, 8.87, 11.55], [0.45, 3.04, 9.01], [0.7, 10.48, 7.92], [2.5, 3.82, 3.25], [9.36, 3.31, 1.96], [5.79, 1.8, 2.79], [9.17, 6.24, 5.28], [8.66, 2.89, 10.18]]}}, "density": {"method": "The volume that VASP's r²SCAN+rVV10 gave after the learned potential's quench.", "known_error": "It was about 4% under the measured density in 32 chalcogenide glasses and films.", "g_per_cm3": 4.93}, "thermal_conductivity": {"method": "Calculated by the harmonic theory of Allen and Feldman, in r²SCAN+rVV10 without spin, by our plane-wave PAW DFT code. That relaxed the cell's atoms again at its volume, to 0.003 eV/Å, and found its force constants by perturbation theory, at 300 eV and Γ. They were interpolated to 4×4×4 wavevectors, with the long-ranged forces of the Born charges. A mode's diffusivity sums its couplings to the others by the heat flux, and we gave that sum's delta function a Gaussian's standard deviation of 0.39 meV, which is four spacings of the lower half of the modes. The modes have Bose–Einstein statistics, and the structure is frozen at every temperature. Anharmonicity, the long free paths of sound waves, any electrons' heat and a film's interfaces are left out.", "known_error": "It usually reads low, and it failed its check on changes. For about 35 chalcogenide glasses and films at room temperature, it gave a median of about 0.75 of the measured value, and 0.6 to 1.15 for eight in ten. Most bulk selenides read about 0.7, as did Ge₂Sb₂Te₅, the best-measured film, while one laboratory's films and two Te-rich glasses mostly read high. It followed the changes among bulk Ge–Ga–Se glasses, but among like tellurides it did worse than assuming none. Other temperatures are unchecked, and many such glasses soften or crystallise below 600 K.", "at_300_k_w_per_m_k": 0.194, "along_x_y_and_z_at_300_k_w_per_m_k": [0.199, 0.183, 0.201], "by_temperature_w_per_m_k": {"100 K": 0.173, "150 K": 0.185, "200 K": 0.191, "250 K": 0.193, "300 K": 0.194, "400 K": 0.196, "500 K": 0.197, "600 K": 0.197}}, "dielectric_response": {"method": "Perturbation theory in r²SCAN+rVV10 by our DFT code, on one shifted k-point, with the ions' part from the harmonic modes at Γ. One soft mode can dominate that part in a cell.", "known_error": "These weren't checked against measurements, and defect levels in a quenched cell's gap can inflate them. In 99 chalcogenide cells the electronic constant was a median 6% above that of a method in VASP, and the static one 9%. In this cell, the program warned that the k-points may be too few for this response.", "electronic_dielectric_constant": 13.7, "static_dielectric_constant": 30.7, "mean_born_charges_e": {"Ge": 2.3, "Se": -2.22, "Te": -2.17}}, "run_times": ["r²SCAN+rVV10 relaxation, perturbation theory with a field and Allen–Feldman sums in our DFT code (100 atoms): 912 s on 16 vCPUs (AMD EPYC)."]}